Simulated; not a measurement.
{"formula": "K2Ca2WO6", "space_group": "C2/m", "property": "refractive index and optical absorption", "method": {"name": "r²SCAN by independent particles, moved to HSE06's gap, without excitons, local fields, phonons or spin–orbit coupling", "program": "dft", "known_error": "In our tests on 54 crystals with direct gaps over 1.2 eV, it missed the refractive index measured below the gap by 3% on average, while Abbe numbers were about a quarter too high, and absorption near the edge was often only half the measured."}, "notes": ["If p, d or f levels of W form a band edge, spin–orbit coupling mixes them, which can brighten a weak or forbidden transition, though not one that parity forbids.", "The onsets share the error of HSE06's gap. In our tests on 35 oxides of early transition metals to which it gave over 4 eV, HSE06's gap was always wider than the measured one, mostly an edge of absorption, by 1.0 eV on average.", "Coordinates of k are in the reciprocal axes of the conventional cell.", "The remaining notes are on the crystal's structure and ground state.", "In a wide-gap oxide of Ti, V, Nb, Ta, Mo or W, the gap in r²SCAN is typically 0 to 15% below the measured edge of absorption, by our tests."], "caution": "Some of these results are doubtful; see the notes after them.", "structure": {"cell": {"a": 5.806, "b": 9.774, "c": 6.471, "beta": 107.36}, "sites": [["K", "4g", 0, 0.1712, 0], ["Ca", "4h", 0, 0.3365, 0.5], ["W", "2c", 0, 0, 0.5], ["O", "4i", 0.2172, 0, 0.3236], ["O", "8j", 0.197, 0.1436, 0.6742]], "relaxed_in": "r²SCAN", "starting_structure": "a calculated one from the Alexandria database"}, "values": {"refractive_index_at_long_wavelengths": 1.83, "electronic_permittivity": 3.36, "refractive_index_at_589_nm": 1.87, "refractive_index_at_589_nm_by_polarisation": {"nearly perpendicular to the ab plane": 1.83, "at 6° from a": 1.89, "along b": 1.9}, "birefringence_at_long_wavelengths": 0.068, "birefringence_at_589_nm": 0.073, "abbe_number": 29, "onset_of_direct_absorption_at_1_per_μm_eV": 5.28, "onset_above_band_gap_eV": 0.34, "onset_of_direct_absorption_at_10_per_μm_eV": 5.47, "direct_absorption_at_589_nm_per_μm": 0, "efficiency_of_an_ideal_solar_cell_0.5_μm_thick_by_direct_absorption_percent": 0.0}, "ground_state": {"method": "r²SCAN", "program": "dft", "energy_above_hull_meV_per_atom": 49, "magnetic_order": "none"}, "notes_on_the_results": {"notes": ["Every transition is moved up by 1.07 eV, which makes the least direct gap 4.94 eV, as in HSE06. That is also its band gap.", "The transition across r²SCAN's least direct gap, at the zone-boundary point k = (0, 1, 0), is forbidden or nearly so: its Kane energy 2|p|²/m is under 0.01 eV. The first transition at that point whose mean Kane energy is 1 eV or more lies 0.57 eV higher.", "Direct absorption that is under 1 per μm, but can still matter in a thick piece, begins at the least direct gap of 4.94 eV.", "The polarisations' onsets lie close together: their spread, from where one reaches 1 per μm to where all do, is 0.08 eV.", "Up to 12 eV, the mean ε₂, smoothed by 0.1 eV, has peaks of 7.3 at 6.1 eV, 3.4 at 7.4 eV and 4.3 at 11.6 eV.", "Spin–orbit coupling, which is left out, narrows the least direct gap by 0.06 eV, and may move the onsets by as much."]}, "run_times": {"this_property": ["HSE06 single point with band energies (11 atoms, 30 k-points, bands at 5 k-points): 11 s on 16 vCPUs (Intel Xeon).", "r²SCAN single point with independent-particle optics (11 atoms, 100 k-points, 96 bands, k·p interpolation between the k-points): 37 s on 4 vCPUs (Intel Xeon).", "r²SCAN single point with independent-particle optics (11 atoms, 100 k-points, 1 k-point for the optics, 36 empty bands): 11 s on 4 vCPUs (Intel Xeon).", "Together these used 6.1 vCPU-minutes."]}}